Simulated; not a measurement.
{"formula": "SrNb2O6", "space_group": "C2/m", "property": "core-level binding energy in X-ray photoemission", "of": {"line": "Nb 3d5/2"}, "method": {"name": "HSE06 without the valence electrons' spin–orbit coupling, with a core electron taken out of one atom in a supercell of 54 atoms, and the valence electrons relaxed (ΔSCF)", "program": "dft", "known_error": "In our tests without moments, this calculation in HSE06 put 15 measured lines of elements past Ti too low by 0.4 to 2.8 eV, so only differences between one element's crystals should be set against measurements."}, "notes": ["The hole leaves the supercell charged. The DFT code adds 0.58 eV for its periodic images, with the electrons' permittivity of 3.4 to 4.1 that it gives in r²SCAN.", "Counted from the valence band's top, an energy tells as much of that top as of the atom's charge, and a spectrum that is counted from the Fermi level would lie higher.", "The energies are the calculation's own, with no measured line to set their scale. In the supercell, the DFT code's search for a lower state of the electrons was off. Satellites, vibrations and surfaces are left out.", "The remaining notes are on the crystal's structure and ground state.", "In a wide-gap oxide of Ti, V, Nb, Ta, Mo or W, the gap in r²SCAN is typically 0 to 15% below the measured edge of absorption, by our tests."], "values": {"binding_energy_from_the_valence_band_top_eV": 202.66, "counted_from": "the valence band's top"}, "structure": {"cell": {"a": 9.989, "b": 3.868, "c": 7.539, "beta": 114.58}, "sites": [["Sr", "2a", 0, 0, 0], ["Nb", "4i", 0.1776, 0, 0.6214], ["O", "4i", 0.0153, 0, 0.6775], ["O", "4i", 0.3, 0, 0.4342], ["O", "4i", 0.3266, 0, 0.8626]], "relaxed_in": "r²SCAN", "starting_structure": "a calculated one from the Alexandria database"}, "ground_state": {"method": "r²SCAN", "program": "dft", "energy_above_hull_meV_per_atom": 23, "magnetic_order": "none"}, "notes_on_the_results": {"notes": ["The same calculation in plain r²SCAN gives 204.50 eV. Part of that difference is the core's own, and alike in all of the element's crystals.", "The remaining notes are on the crystal's structure and ground state.", "The crystal lies 23 meV per atom above another structure of this formula, a measured one (COD 1530911) in space group P2_1/c."]}, "run_times": {"this_property": ["HSE06 single point (9 atoms, 54 k-points): 8 s on 16 vCPUs (AMD EPYC).", "r²SCAN DFPT permittivity and Born charges with their ground state (9 atoms, 72 k-points, further k-points of its own for the field's response): 11 s on 16 vCPUs (AMD EPYC).", "pydefect, image-charge correction: 2 s on 4 vCPUs (AMD EPYC).", "HSE06 ΔSCF core-level binding energy from a ground state and a spin-polarised core-hole run (54 atoms, 9 k-points): 24 min on 16 vCPUs (AMD EPYC).", "r²SCAN single point (9 atoms, 54 k-points): 5 s on 4 vCPUs (AMD EPYC).", "r²SCAN ΔSCF core-level binding energy from a ground state and a spin-polarised core-hole run (54 atoms, 9 k-points): 60 s on 16 vCPUs (AMD EPYC).", "Together these used 6.9 vCPU-hours."]}}